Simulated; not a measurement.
{"formula": "LaCu2GeN", "space_group": "Cmcm", "property": "orbital make-up of the electronic states", "method": {"name": "r²SCAN, with Löwdin's projections of the states", "program": "our DFT code", "known_error": "In our tests on 61 crystals, our DFT code and VASP agreed within 0.05 eV on a centre and 1 point on a share nine times in ten, but another choice of orbitals often changes a share by 10 to 60% of itself, and typically moves a centre by 0.1 eV, or by 0.3 for an early metal's d and 0.7 for a metal's p."}, "notes": ["Our DFT code projects the states on free atoms' orbitals, made orthogonal by Löwdin's method, and our own script averages over energy, so counts and shares are approximate.", "A shell's centre is the mean energy of the middle 80% of its filled states, over all its element's atoms, and its marks are the means around their 10% and 90% points. Its count includes its share of the bonds, so a formally empty shell has one too.", "What a shell has below the lowest energy that is counted, as in the 2s bands of N, O and F, is left out, so its count can be short.", "Energies are from the Fermi level, and states are counted down to −12 eV, or −17 for Ge 4s. A shell may have gaps between its marks, so its centre is a mean and needn't be a level. Weight in a distant band can pull a mark far out, and the centre too.", "Densities of states are of both spins, and are converged to about 5%, except beside narrow peaks and in dips. Those at the Fermi level are averaged over about 0.1 eV, so beside a steep edge they take in its tail.", "The rest of the states lies in shells that aren't named, such as most elements' outer s, or in no orbital, as between the atoms. Most metals' empty p shells aren't projected on, so their neighbours' counts and shares take in part of that weight.", "The d shell of La is wide enough to take in part of the neighbours' states, so its weight in the filled states and at the Fermi level can be too high.", "The f shell of La is empty in the free atom, so its count is mixed in from other states, and its weight in the filled states and at the Fermi level depends much on the projection."], "structure": {"cell": {"a": 3.731, "b": 11.819, "c": 7.045}, "sites": [["La", "4c", 0, 0.4608, 0.25], ["Cu", "8f", 0, 0.1651, 0.0571], ["Ge", "4c", 0, 0.7337, 0.25], ["N", "4a", 0, 0, 0]], "relaxed_in": "r²SCAN", "starting_structure": "a calculated one from the Alexandria database"}, "values": {"filled_shells": {"La 5d": {"electrons_per_atom": 1.8, "centre_eV": -2.75, "lower_mark_eV": -6.7, "upper_mark_eV": -0.7}, "La 4f": {"electrons_per_atom": 0.2, "centre_eV": -1.71, "lower_mark_eV": -4.6, "upper_mark_eV": -0.3}, "Cu 3d": {"electrons_per_atom": 9.6, "centre_eV": -3.35, "lower_mark_eV": -4.5, "upper_mark_eV": -1.9}, "Ge 4s": {"electrons_per_atom": 1.5, "centre_eV": -9.03, "lower_mark_eV": -10.4, "upper_mark_eV": -3.2}, "Ge 4p": {"electrons_per_atom": 3.2, "centre_eV": -3.12, "lower_mark_eV": -5.7, "upper_mark_eV": -0.5}, "N 2p": {"electrons_per_atom": 4.1, "centre_eV": -2.79, "lower_mark_eV": -5.1, "upper_mark_eV": -0.8}}, "states_at_the_fermi_level_per_eV_per_atom": 0.35, "mean_states_per_eV_per_atom_in_ranges_from_the_fermi_level": {"−1.5 to 0 eV": 0.54, "−0.3 to 0 eV": 0.39, "0 to 0.3 eV": 0.35, "0 to 1.5 eV": 0.25}, "shares_at_the_fermi_level_percent": {"Ge 4p": 39, "Cu 3d": 23, "N 2p": 14, "La 5d": 9, "La 4f": 4, "Ge 4s": 2, "the rest": 8}, "states_at_the_fermi_level_per_eV_per_atom_of_its_element": {"La 5d": 0.16, "La 4f": 0.077, "Cu 3d": 0.2, "Ge 4s": 0.041, "Ge 4p": 0.67, "N 2p": 0.25}}, "ground_state": {"method": "r²SCAN", "program": "our DFT code", "energy_above_hull_meV_per_atom": 108, "magnetic_order": "none"}, "notes_on_the_results": {"notes": ["Within 1.5 eV of the Fermi level the density of states, per eV and atom and averaged over about 0.1 eV, is highest (0.78) at the lower end of that range. Within 1.5 eV of the Fermi level it is lowest (0.13) at the upper end of that range."]}, "run_times": {"this_property": ["Our DFT code, r²SCAN single point with density of states (10 atoms, 500 k-points, 3,240-point k-mesh for the density of states): 65 s on 16 vCPUs (Intel Xeon)."]}}